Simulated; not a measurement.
{"formula": "MgV2O4", "space_group": "I4_1/a", "property": "a calculation that gave no result", "of": {"calculation": "a search for hops corrected in HSE06", "settings": {"ion": "Mg", "by": "interstitial", "directions": 1}}, "method": {"name": "a search for hops corrected in HSE06, for the crystal as relaxed in r²SCAN+U (U = 1 eV on V)", "program": "dft"}, "notes": ["The remaining notes are on the crystal's structure and ground state.", "In our tests on oxides, the gap in r²SCAN with a U missed measured ones by 0.5 eV on average, and was about as often too wide as too narrow.", "r²SCAN+U can choose the wrong magnetic order, or give one to a crystal that really has none.", "With a U, an order of the d orbitals can distort a crystal far more than it really does."], "structure": {"origin_choice": 2, "cell": {"a": 5.991, "c": 8.342}, "sites": [["Mg", "4a", 0, 0.25, 0.125], ["V", "8d", 0, 0, 0.5], ["O", "16f", 0.0083, 0.0189, 0.7396]], "relaxed_in": "r²SCAN+U (U = 1 eV on V)", "starting_structure": "a measured one from the Crystallography Open Database"}, "ground_state": {"method": "r²SCAN+U", "program": "dft", "energy_above_hull_meV_per_atom": 0, "magnetic_order": "antiferromagnetic"}, "notes_on_the_results": {"notes": ["No barrier is given for interstitial Mg, since in the supercell of one of the interstitial's forms, atoms over 4.5 Å from the interstitial ended with their orbitals filled otherwise than in the perfect crystal. The search ran in the learned potential PET-OMat, in a supercell of 56 atoms that repeats every 8.5 Å, with the crystal's lattice held. The interstitial is made by adding Mg²⁺, against a uniform background charge. The lattice is r²SCAN+U's, and HSE06's own could give another barrier. r²SCAN+U by the DFT code ran first, and put the saddle that seems to limit the path at 0.20 eV above one form of the interstitial, which needn't be the lowest in r²SCAN+U, with no correction for the cell's size. That isn't HSE06's value. As the potential relaxes it in this supercell, without DFT, the interstitial can rest in several forms. Form A is a pair of Mg atoms 2.59 Å apart that share one Mg site. Form B, which is 0.02 eV higher, is a pair of Mg atoms 2.58 Å apart that share one Mg site. Form C, which is 0.16 eV higher, is a pair of Mg atoms 2.57 Å apart that share one Mg site. In HSE06, form A is the lowest, and form B is as low and form C is 0.02 eV higher. Energies are counted from the interstitial's lowest form, and the potential's values, in the same supercell, are in brackets. Those values, all of the potential's other figures below and the lengths of the hops come from structures that the potential relaxed and DFT didn't. The interstitial's hop calculated in HSE06 is one from form A to form A, in which 2 atoms move, but not in step, by 1.48 and 1.47 Å, with its saddle at 0.18 eV (0.34). The potential's own energies, on structures that it relaxed and DFT didn't, give 0.34 eV in this supercell. Taken as they stand, DFT's give a path along c at 0.18 eV. That figure fails a check, so it may be far off, and doesn't count as a value. DFT starts each form from the potential's structure, and can relax it into another, so two forms with one energy in DFT may have become the same. The potential's own figures are also in doubt, since the interstitial's forms shift against each other by 0.15 eV between supercells of 56 and 280 atoms. Within one search, any second potential only recalculates the energies, with no atom moved, and its figures aren't given here.", "The remaining notes are on the crystal's structure and ground state.", "The crystal's relaxation began in space group Fd-3m with 14 atoms in the primitive cell, and didn't keep that symmetry."]}, "run_times": {"this_calculation": ["HSE06 single point, 11 runs (spin-polarised): from 2.2 min (28 atoms, 8 k-points) to 17 min (57 atoms, 1 k-point, charged cell) on 16 vCPUs, summing to 2.0 h.", "r²SCAN+U single point, 12 runs (spin-polarised): from 12 s (28 atoms, 8 k-points) to 68 s (57 atoms, 1 k-point, charged cell) on 4 vCPUs (AMD EPYC), summing to 10 min.", "The learned potential PET-OMat, relaxations and nudged elastic bands for an interstitial's hops, then single points of the smaller cell in MACE-MPA-0 (57 atoms, at least 7 paths, minima and saddles relaxed again with 281 atoms): 5.9 min on 16 vCPUs (AMD EPYC).", "The learned potential PET-OMat, finite-difference Hessian to precondition DFT's steps, 4 runs (57 atoms): 37 to 54 s each on 4 vCPUs, summing to 3.0 min.", "Together these used 35 vCPU-hours."]}}